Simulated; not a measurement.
{"formula": "Bi3GaS6", "space_group": "Cmc2_1", "property": "spin–orbit splittings at the band edges", "method": {"name": "r²SCAN with spin–orbit coupling", "program": "dft", "known_error": "In our tests on 11 semiconductors with no atom heavier than tellurium, r²SCAN's split-off energies were typically 5% under the measured ones (in Carrier and Wei, arXiv:cond-mat/0403409), while its gaps are usually too narrow, and its spin splittings have had only one test against measurement (Sakano et al., arXiv:1205.3005)."}, "notes": ["The bands, and so the gap, were made self-consistent with spin–orbit coupling, with no atom moved.", "Coordinates of k are in the reciprocal axes of the conventional cell.", "The remaining notes are on the crystal's structure and ground state.", "Without spin–orbit coupling, the gap in r²SCAN+rVV10 of a compound of Pb, Bi or Po can be far wider than the real one, as it is in PbTe and Bi₂Te₃.", "With spin–orbit coupling a gap in r²SCAN+rVV10 is usually too narrow, so it needn't be nearer the real one than the gap without."], "values": {"r²SCAN_gap_without_the_coupling_eV": 1.76, "r²SCAN_gap_with_the_coupling_eV": 1.23, "valence_top_at": "near k = (0.5, 0.5, 0.46)", "conduction_bottom_at": "near k = (0.54, 0, 0.19)", "valence_spin_splitting_meV": 12, "valence_spin_splitting_coefficient_α_eV_Å": 0.15, "conduction_spin_splitting_meV": 640}, "structure": {"cell": {"a": 10.984, "b": 13.597, "c": 6.538}, "sites": [["Bi", "4a", 0, 0.1019, 0], ["Bi", "8b", 0.1861, 0.3959, 0.0706], ["Ga", "4a", 0, 0.3022, 0.6146], ["S", "4a", 0, 0.2798, 0.2744], ["S", "4a", 0, 0.4553, 0.7572], ["S", "8b", 0.1608, 0.028, 0.2877], ["S", "8b", 0.1639, 0.2353, 0.7826]], "relaxed_in": "r²SCAN+rVV10", "starting_structure": "a calculated one from the Alexandria database"}, "ground_state": {"method": "r²SCAN+rVV10", "program": "dft", "energy_above_hull_meV_per_atom": 34, "magnetic_order": "none"}, "notes_on_the_results": {"notes": ["Without the coupling, neither edge is a threefold level that lies clear of the other bands, so no split-off energy is given.", "Spins at the valence edge: the band's two branches lie 12 meV apart. The edge lies 0.040 Å⁻¹ from the zone-boundary point k = (0.5, 0.5, 0.5), where time reversal makes them meet, and 1.8 meV higher than the band there. Near that point they part by 2αk, with a linear coefficient α of 0.15 eV Å along [0 0 1] and next to nothing across it. The spins keep mostly to one axis, along [0 0 1]. Their component along it makes up 100% of their squared length, with each direction of k weighted by its splitting squared. Rashba's pattern makes up 0% of the spins' squared length, with the same weights.", "Spins at the conduction edge: the next level's spin isn't opposed to the edge's. The edge and the nearest level with an opposed spin lie 639 meV apart, with their spins along [0 1 0]. The edge is a valley away from the k-points at which time reversal makes them meet, so it has no linear coefficient. Of such points the band comes nearest to the edge at the zone-boundary point k = (0, 1, 0), 212 meV higher, near which its branches part by 2αk, with α of 1.22 eV Å along [1 0 0] and next to nothing across it."]}, "run_times": {"this_property": ["r²SCAN single point, 2 runs (20 atoms): 16 s (24 k-points) and 53 s (90 k-points) on 4 vCPUs (AMD EPYC).", "r²SCAN single point with band energies, 2 runs (20 atoms, 24 k-points): 20 s (bands at 36 k-points) and 21 s (bands at 50 k-points) on 16 vCPUs (AMD EPYC).", "r²SCAN single point with band energies (20 atoms, 24 k-points, bands at 7 k-points): 23 s on 4 vCPUs (AMD EPYC).", "r²SCAN+SOC single point with band energies (20 atoms, 24 k-points, with a search for the band edges over many further k-points): 96 s on 16 vCPUs (AMD EPYC).", "Together these used 43 vCPU-minutes."]}}